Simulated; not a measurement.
{"formula": "Hf5Ru6Zn", "space_group": "Immm", "property": "optical response and colour of a metal", "method": {"name": "r²SCAN", "program": "dft", "known_error": "In our tests on 21 metals, its reflectance near 633 nm missed the measured one by 4 percentage points in the median, but by 19 to 28 in copper, TiN and AuAl₂, and in an earlier test by 38 in VN."}, "notes": ["The spectrum is that of independent particles, without local fields or spin–orbit coupling. The free electrons' damping isn't calculated, but taken as 0.1 eV. The transitions between bands are smeared by 0.1 eV, and their lifetimes, which would smooth peaks and dips, are left out.", "A reflectance is a flat surface's at normal incidence, and the colour is that of its mirror reflection in daylight. They and ε are means over polarisations. The film is free-standing and has that mean ε, and the sunlight is AM1.5G. The sphere is far smaller than the wavelength, and a value for a range is a mean over photon energy.", "The lowest plasmon is taken as the first energy at which ε₁ rises through zero with an ε₂ under 2, or under 5 if that zero is sharp. The strongest peak of energy loss can lie far higher. Over 8 eV ε₁ often grazes zero, so the plasmon can be many eV wide, and another zero could have counted. Its energy hasn't been tested against measurement."], "structure": {"cell": {"a": 4.509, "b": 6.415, "c": 13.486}, "sites": [["Hf", "2a", 0, 0, 0], ["Hf", "4i", 0, 0, 0.343], ["Hf", "4j", 0.5, 0, 0.1691], ["Ru", "4h", 0, 0.2562, 0.5], ["Ru", "8l", 0, 0.2486, 0.1674], ["Zn", "2d", 0.5, 0, 0.5]], "relaxed_in": "r²SCAN", "starting_structure": "a guess, made by putting other elements into another crystal's structure, and relaxing or resizing it with learned potentials"}, "values": {"unscreened_plasma_energy_of_free_electrons_eV": 4.38, "least_unscreened_plasma_energy_over_polarisations_eV": 3.98, "polarisation_of_plasmon_and_onset": "along b", "lowest_plasmon_eV": 13.18, "interband_onset_eV": null, "reflectance_percent": {"450 nm": 46, "550 nm": 48, "633 nm": 49, "650 nm": 49}, "permittivity_at_633_nm": {"ε1": 10, "ε2": 20}, "interband_ε2": {"0.5 eV": 45, "0.75 eV": 24, "1 eV": 18, "1.25 eV": 16, "1.5 eV": 19, "2 eV": 20, "3 eV": 19, "5 eV": 14}, "colour_CIELAB": {"L*": 75, "a*": 2, "b*": 2, "C*": 2}, "sunlight_absorbed_by_an_opaque_piece_percent": 48, "daylight_through_a_10_nm_film_percent": 23, "width_of_hyperbolic_range_eV": 0.0, "absorption_of_a_small_sphere_in_water_um2_per_um3": {"400 to 700 nm": 9.6, "700 to 1350 nm": 5.8}, "mean_interband_ε2_from_800_to_2500_nm": 22}, "ground_state": {"method": "r²SCAN", "program": "dft", "energy_above_hull_meV_per_atom": 5, "magnetic_order": "none"}, "notes_on_the_results": {"notes": ["The free electrons' plasma energy is 4.38 eV (4.2 along a, 4.9 along b and 4.0 along c). The plasmon is given for light polarised along b, where the crystal conducts best. That polarisation's ε₁ first rises through zero at 1.05 eV, but with an ε₂ of 18 that is too damped to count as a plasmon. The lowest zero that is sharp, or has little loss, is the plasmon at 13.18 eV.", "Up to 8 eV, the mean ε₂ of the transitions between bands has local peaks of 20 at 2.0 eV and 20 at 3.2 eV. For light polarised along b, the ε₂ of the transitions between bands is already over 1 at 0.3 eV, the lowest energy that is looked at, so no onset is given. A clear window, in which it stays under 1 just above the plasmon, is looked for only where the plasmon lies under 5 eV.", "Between 0.5 and 5 eV, a small sphere of it in water absorbs with its most prominent peak at 1.20 eV, where its cross-section for each volume is 6.4 μm² per μm³ and ε is 3.7 + 14i for the polarisation that absorbs most. By 5 eV that cross-section has risen further, to 37. The sphere's plasmon needs ε₁ near −3.5 and a small ε₂.", "From 4.20 eV to 4.39 eV, ε₁ is negative for one polarisation and positive for another, and that is the widest of several such stretches. But to count as hyperbolic it has to be larger in size than ε₂ in both, and no such range is 0.05 eV wide. Within that stretch it comes nearest at 4.29 eV, where ε is 0.83 + 19i along a, 0.58 + 18i along b and −0.80 + 20i along c."]}, "run_times": {"this_property": ["r²SCAN single point with independent-particle optics (12 atoms, 320 k-points, 160-point k-mesh for the optics, 234 bands, k·p interpolation between the k-points): 7.6 min on 4 vCPUs (Intel Xeon)."]}}